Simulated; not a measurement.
{"material": "amorphous SiO₂/largely crystalline HfO₂ with an oxide layer of 75% Dy and 25% Sm", "family": "dipole layers between amorphous silica and largely crystalline hafnia", "design": {"dopant": "Dy", "codopant": "Sm", "share": 25}, "added_cations_1e14_per_cm2": {"Dy": 5.44, "Sm": 1.81}, "method": "Learned potentials made this structure. NEP89 quenched the two films, and PET-MAD relaxed them, and then, with every mass set to 25 u, melted the middle of the stack at 5000 K, held it at 3200 K for 4.5 ps, cooled it to 1400 K in 9 ps and then to 100 K, and relaxed it. r²SCAN in our DFT code at 500 eV (PAW, Γ point, dipole correction) then relaxed it for up to 12 steps, towards 0.12 eV/Å. Atoms tagged 0 stayed where the potentials put them, and those tagged 2 moved as one body. The undoped stacks' and crystalline oxides' values were calculated beforehand in our DFT code, with the same PAW files. A threshold shift is the vacuum step of a blank, which is the same stack with a layer of HfO₂, less this stack's. The learned potential is poor for open 4f shells, so it melted Y in place of Dy, and only the DFT relaxation tells the two apart. There Dy is trivalent, with its 4f electrons held in the core, so their levels are left out of the gap. The learned potential is poor for open 4f shells, so it melted Y in place of Sm, and only the DFT relaxation tells the two apart. There Sm is trivalent, with its 4f electrons held in the core, so their levels are left out of the gap.", "check_against_measurements": "This method missed its check: for six elements, differences between mean shifts were 0.32 V off, where 0.25 was allowed and predicting no change gives 0.44. That supports a large change's direction, and not its size. The other quantities are unchecked. Measured with Dy alone, in other stacks: about −0.25 V from a 1 nm cap, of which an unknown share reached the interface (Van Elshocht et al., Journal of Vacuum Science and Technology B 27, 209, 2009). No measured shift was compared for Sm.", "limits": "There is no silicon channel, gate metal or fixed charge, and the layer was put at the interface by hand. The potentials have no explicit long-range electrostatics. PET-MAD's energies favour large dipoles more than r²SCAN's do, so it probably exaggerates differences between layers. The slab's free faces can set its gap. The melt's height is fixed by an assumed volume for each oxide, which the added thickness mostly repeats.", "note": "This is one small glass. Its step scatters from glass to glass by 0.6 to 1.2 V, depending on the layer, so only the mean of many is a prediction. A state's shares are as our DFT code divides it among the atoms, and another division would give other shares.", "caution": "Some of these results are doubtful; see the notes after them.", "zero_of_the_shifts": "The blank only adds HfO₂ to HfO₂, which should shift nothing, yet its vacuum step lies 0.26 ± 0.05 V from that of the stack with no layer, for an unknown cause. So the zero of these shifts is unsure by about that much, and those from the blank were mostly more negative than the measured ones.", "threshold_shift_of_all_cells_V": {"mean": -0.396, "standard_error": 0.062, "cells": 128, "mean_from_the_stack_with_no_layer": -0.131}, "r2SCAN": {"vacuum_step_hafnia_less_silica_eV": -1.05, "slab_gap_eV": 4.1, "highest_filled_state_shares": {"Si": 0.0, "O": 0.96, "Hf": 0.04, "Dy": 0.0, "Sm": 0.0}, "lowest_empty_state_shares": {"Si": 0.01, "O": 0.52, "Hf": 0.25, "Dy": 0.22, "Sm": 0.01}, "threshold_shift_V": -1.032, "largest_force_left_eV_per_angstrom": 0.115, "dopants": {"Dy": {"effective_coordination_number": 5.61, "oxygen_bond_angstrom": 2.266, "share_of_its_oxygens_on_Si": 0.4, "share_of_its_oxygens_on_Hf": 0.73}, "Sm": {"effective_coordination_number": 6.82, "oxygen_bond_angstrom": 2.411, "share_of_its_oxygens_on_Si": 0.29, "share_of_its_oxygens_on_Hf": 0.79}}, "Si_O_Si_bridges": 40, "oxygens_on_one_Si": 16, "O_O_bonds": 0}, "structure_from_the_learned_potentials": {"cell_angstrom": [10.5, 10.5, 29.0], "elements": "Si Si Si O O Si O Si O O O O O Si O Si O Si O O O Si O O Si O O O O O Si Si Si O Si Si O Si O O O O Si O Si O O O O O Si Si O O O Si Si O O O Si O O Si O O O O O O O O Hf O O O Hf O O O O O O O O O O O Hf Hf O O O O Hf O Hf Hf Hf Hf Hf O O O O Hf O Hf O Hf Hf O O O O Hf O O Hf O Hf Hf Hf O O Hf Hf O Hf Hf O O O O Hf O O O O O O O O O Dy O O O O Dy O O O Dy O O Dy O Sm O O Dy Dy Sm", "tags": "10000010011110101010001000001111110011000001101000111111111011110110100012221221221222211111122111212121121212221121112221122111221221211122122111111111111111111111", "positions_angstrom": [[4.393, 4.745, 11.297], [4.351, 6.326, 8.672], [2.448, 8.462, 7.824], [2.838, 4.144, 5.983], [7.627, 9.33, 5.126], [5.653, 1.527, 7.573], [5.168, 0.732, 8.878], [7.677, 0.293, 5.82], [6.146, 0.677, 6.254], [2.753, 1.17, 9.909], [7.946, 8.249, 11.971], [4.144, 6.003, 10.275], [5.853, 4.746, 12.025], [7.079, 5.138, 5.926], [7.399, 0.933, 12.169], [1.261, 4.443, 6.233], [1.736, 3.49, 10.153], [0.442, 7.311, 6.174], [4.164, 9.728, 10.798], [1.574, 8.473, 6.44], [0.241, 3.421, 5.432], [9.214, 2.897, 5.748], [8.95, 5.817, 11.954], [8.537, 1.519, 5.089], [8.112, 7.9, 5.756], [5.745, 7.101, 8.514], [7.882, 7.853, 7.377], [10.353, 6.924, 7.625], [9.794, 4.352, 9.841], [2.497, 2.292, 12.382], [0.373, 7.305, 9.161], [8.566, 1.544, 11.252], [8.596, 7.158, 11.07], [1.207, 6.062, 9.793], [7.291, 6.694, 8.366], [4.309, 4.074, 6.662], [2.698, 0.734, 15.11], [7.098, 9.289, 16.983], [3.362, 9.729, 8.171], [4.557, 2.524, 6.974], [8.149, 4.062, 5.364], [8.451, 0.153, 7.238], [8.473, 1.536, 8.106], [9.832, 7.803, 10.256], [3.835, 0.067, 9.467], [7.405, 5.312, 7.518], [1.415, 8.513, 9.052], [3.285, 7.091, 7.738], [7.002, 2.208, 8.176], [9.685, 7.836, 5.321], [2.51, 9.67, 14.617], [9.377, 4.38, 11.392], [7.761, 6.487, 9.857], [6.74, 4.84, 14.666], [0.126, 3.879, 12.323], [10.227, 2.546, 13.197], [4.205, 9.579, 12.411], [8.853, 1.23, 9.687], [8.217, 3.2, 11.45], [4.376, 4.826, 8.096], [2.785, 2.493, 10.822], [4.226, 3.261, 10.667], [3.395, 4.985, 12.609], [0.841, 4.542, 9.406], [0.984, 4.418, 7.853], [1.0, 9.36, 15.11], [5.021, 0.209, 13.284], [9.368, 2.627, 7.346], [9.95, 1.349, 12.139], [7.318, 6.586, 5.191], [1.026, 5.926, 5.596], [5.529, 4.662, 5.736], [1.011, 9.709, 19.704], [3.86, 6.367, 22.088], [6.347, 1.121, 23.847], [3.86, 9.867, 22.09], [0.463, 2.884, 19.498], [6.389, 6.368, 21.89], [1.142, 6.363, 21.912], [5.216, 4.522, 20.155], [6.346, 4.618, 23.845], [3.548, 1.113, 23.908], [6.175, 5.948, 17.264], [8.787, 8.115, 23.911], [1.102, 4.614, 23.868], [6.347, 8.124, 23.84], [9.116, 2.86, 22.096], [0.188, 6.159, 18.107], [7.86, 1.939, 17.332], [4.174, 7.327, 16.601], [4.366, 0.932, 17.79], [7.72, 5.889, 19.437], [0.624, 3.125, 17.46], [6.389, 9.874, 21.886], [2.399, 6.364, 23.491], [8.88, 2.464, 19.007], [5.646, 6.35, 19.358], [10.027, 3.844, 15.746], [10.234, 1.112, 22.391], [5.625, 4.079, 16.281], [7.64, 9.865, 23.475], [6.79, 9.998, 15.55], [1.144, 9.865, 21.91], [4.52, 3.066, 14.536], [3.896, 6.348, 18.376], [2.398, 2.863, 23.491], [8.275, 4.133, 16.716], [10.231, 4.612, 22.393], [9.396, 1.653, 16.176], [7.64, 6.365, 23.478], [2.398, 9.864, 23.492], [9.116, 9.863, 22.094], [10.273, 8.182, 20.232], [0.317, 1.023, 20.152], [6.391, 2.863, 21.888], [4.319, 2.704, 18.984], [1.584, 4.498, 15.378], [7.355, 0.043, 18.0], [7.639, 2.861, 23.477], [3.547, 8.114, 23.907], [4.978, 4.617, 22.372], [2.703, 3.58, 13.93], [7.776, 6.216, 15.912], [1.144, 2.858, 21.909], [3.862, 2.866, 22.092], [9.616, 6.378, 19.675], [4.799, 9.949, 19.22], [8.246, 8.099, 16.945], [4.977, 8.118, 22.369], [4.979, 1.117, 22.371], [2.224, 7.112, 16.591], [1.103, 8.116, 23.868], [8.786, 4.611, 23.909], [10.024, 4.519, 20.293], [10.232, 8.115, 22.393], [3.912, 3.597, 17.185], [6.275, 3.107, 18.252], [0.467, 9.739, 17.798], [1.103, 1.116, 23.868], [8.789, 1.111, 23.91], [8.923, 3.112, 14.034], [9.117, 6.364, 22.099], [3.546, 4.616, 23.906], [2.914, 9.545, 19.316], [0.841, 0.86, 16.325], [0.775, 2.376, 14.409], [5.106, 8.264, 12.68], [6.89, 7.444, 14.642], [5.625, 8.699, 17.573], [4.84, 0.787, 15.558], [4.957, 1.177, 20.242], [2.427, 3.355, 19.349], [9.705, 5.962, 15.483], [6.939, 9.412, 13.385], [2.7, 9.433, 13.025], [5.241, 8.132, 20.181], [5.38, 6.292, 13.552], [3.788, 8.979, 15.397], [2.196, 5.0, 17.459], [4.335, 5.745, 15.421], [6.522, 2.266, 15.732], [7.497, 3.696, 20.06], [0.222, 7.797, 16.494], [6.728, 3.014, 13.351]]}, "structure_after_r2SCAN": {"cell_angstrom": [10.5, 10.5, 29.0], "elements": "Si Si Si O O Si O Si O O O O O Si O Si O Si O O O Si O O Si O O O O O Si Si Si O Si Si O Si O O O O Si O Si O O O O O Si Si O O O Si Si O O O Si O O Si O O O O O O O O Hf O O O Hf O O O O O O O O O O O Hf Hf O O O O Hf O Hf Hf Hf Hf Hf O O O O Hf O Hf O Hf Hf O O O O Hf O O Hf O Hf Hf Hf O O Hf Hf O Hf Hf O O O O Hf O O O O O O O O O Dy O O O O Dy O O O Dy O O Dy O Sm O O Dy Dy Sm", "tags": "10000010011110101010001000001111110011000001101000111111111011110110100012221221221222211111122111212121121212221121112221122111221221211122122111111111111111111111", "positions_angstrom": [[4.301, 4.771, 11.282], [4.351, 6.326, 8.672], [2.448, 8.462, 7.824], [2.838, 4.144, 5.983], [7.627, 9.33, 5.126], [5.653, 1.527, 7.573], [5.161, 0.743, 8.88], [7.677, 0.293, 5.82], [6.146, 0.677, 6.254], [2.716, 1.195, 9.845], [7.92, 8.241, 11.997], [4.079, 6.029, 10.263], [5.756, 4.791, 12.01], [7.079, 5.138, 5.926], [7.315, 0.882, 12.084], [1.261, 4.443, 6.233], [1.624, 3.462, 10.156], [0.442, 7.311, 6.174], [4.124, 9.781, 10.803], [1.574, 8.473, 6.44], [0.241, 3.421, 5.432], [9.214, 2.897, 5.748], [8.902, 5.801, 11.943], [8.537, 1.519, 5.089], [8.112, 7.9, 5.756], [5.745, 7.101, 8.514], [7.882, 7.853, 7.377], [10.353, 6.924, 7.625], [9.722, 4.377, 9.805], [2.439, 2.267, 12.352], [0.359, 7.309, 9.17], [8.504, 1.515, 11.221], [8.576, 7.162, 11.082], [1.166, 6.052, 9.807], [7.291, 6.694, 8.366], [4.309, 4.074, 6.662], [2.585, 0.775, 15.111], [6.993, 9.294, 16.962], [3.362, 9.729, 8.171], [4.557, 2.524, 6.974], [8.149, 4.062, 5.364], [8.451, 0.153, 7.238], [8.473, 1.536, 8.106], [9.818, 7.808, 10.269], [3.814, 0.091, 9.453], [7.405, 5.312, 7.518], [1.415, 8.504, 9.054], [3.285, 7.091, 7.738], [7.002, 2.208, 8.176], [9.685, 7.836, 5.321], [2.397, 9.719, 14.597], [9.3, 4.365, 11.356], [7.748, 6.505, 9.859], [6.607, 4.862, 14.658], [0.041, 3.85, 12.294], [10.119, 2.539, 13.184], [4.131, 9.639, 12.414], [8.86, 1.214, 9.67], [8.152, 3.173, 11.393], [4.376, 4.826, 8.096], [2.714, 2.493, 10.793], [4.14, 3.291, 10.643], [3.296, 4.986, 12.587], [0.778, 4.545, 9.398], [0.984, 4.418, 7.853], [0.889, 9.391, 15.08], [4.956, 0.27, 13.282], [9.368, 2.627, 7.346], [9.853, 1.324, 12.152], [7.318, 6.586, 5.191], [1.026, 5.926, 5.596], [5.529, 4.662, 5.736], [0.952, 9.671, 19.678], [3.861, 6.329, 22.072], [6.348, 1.083, 23.831], [3.861, 9.829, 22.073], [0.376, 2.839, 19.466], [6.39, 6.33, 21.874], [1.143, 6.325, 21.895], [5.162, 4.485, 20.14], [6.347, 4.581, 23.828], [3.548, 1.076, 23.892], [6.091, 5.935, 17.258], [8.788, 8.077, 23.894], [1.102, 4.576, 23.851], [6.348, 8.086, 23.824], [9.117, 2.822, 22.08], [0.045, 6.183, 18.074], [7.764, 1.91, 17.3], [4.063, 7.368, 16.593], [4.286, 0.893, 17.799], [7.646, 5.854, 19.418], [0.508, 3.096, 17.422], [6.39, 9.836, 21.87], [2.399, 6.326, 23.474], [8.815, 2.426, 18.965], [5.57, 6.313, 19.341], [9.909, 3.858, 15.713], [10.235, 1.074, 22.374], [5.542, 4.079, 16.277], [7.64, 9.828, 23.459], [6.687, 10.017, 15.539], [1.144, 9.828, 21.894], [4.386, 3.075, 14.535], [3.825, 6.384, 18.37], [2.399, 2.825, 23.474], [8.167, 4.129, 16.687], [10.232, 4.574, 22.377], [9.277, 1.639, 16.112], [7.64, 6.327, 23.461], [2.399, 9.827, 23.475], [9.117, 9.825, 22.078], [10.241, 8.142, 20.222], [0.275, 0.986, 20.136], [6.392, 2.826, 21.872], [4.258, 2.648, 18.973], [1.466, 4.509, 15.319], [7.269, 0.029, 17.996], [7.64, 2.824, 23.46], [3.548, 8.076, 23.891], [4.979, 4.579, 22.355], [2.58, 3.57, 13.897], [7.667, 6.226, 15.892], [1.145, 2.821, 21.892], [3.863, 2.828, 22.076], [9.53, 6.353, 19.675], [4.736, 9.906, 19.235], [8.142, 8.11, 16.913], [4.978, 8.08, 22.353], [4.98, 1.079, 22.354], [2.116, 7.181, 16.602], [1.104, 8.078, 23.852], [8.786, 4.574, 23.892], [9.985, 4.496, 20.261], [10.233, 8.077, 22.376], [3.858, 3.55, 17.182], [6.219, 3.078, 18.251], [0.373, 9.731, 17.784], [1.104, 1.078, 23.851], [8.79, 1.073, 23.893], [8.817, 3.128, 14.005], [9.118, 6.326, 22.082], [3.546, 4.578, 23.889], [2.852, 9.483, 19.296], [0.724, 0.875, 16.334], [0.674, 2.368, 14.384], [5.015, 8.309, 12.689], [6.763, 7.462, 14.636], [5.527, 8.706, 17.547], [4.73, 0.804, 15.577], [4.92, 1.137, 20.232], [2.346, 3.237, 19.31], [9.594, 5.97, 15.459], [6.855, 9.412, 13.375], [2.616, 9.509, 13.003], [5.215, 8.1, 20.172], [5.245, 6.306, 13.559], [3.676, 9.022, 15.373], [2.11, 5.005, 17.45], [4.202, 5.773, 15.436], [6.413, 2.271, 15.72], [7.447, 3.671, 20.037], [0.105, 7.818, 16.468], [6.551, 2.943, 13.296]]}, "notes_on_the_results": {"known_limit": "Where our DFT code holds a lanthanide's 4f shell in the core, it uses pslibrary's PAW files with an added f projector. That projector was set by agreement with VASP, so a repeat in VASP isn't wholly independent. "}, "run_times": ["melt and quench of 2 cells with the learned potential PET-MAD, 64 runs (164 atoms): 2,102 to 5,793 s each on 4 vCPUs (AMD EPYC, Intel Xeon).", "r²SCAN relaxation in our DFT code, 128 runs (164 atoms): 162 to 1,256 s each on 16 vCPUs (AMD EPYC, Intel Xeon).", "HSE06 single point in our DFT code, 4 runs (164 atoms): 432 to 1,277 s each on 16 vCPUs (AMD EPYC, Intel Xeon)."]}